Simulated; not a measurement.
{"formula": "MgNi10P3", "space_group": "Fm-3m", "property": "relaxed structure and formation energy", "method": {"name": "r²SCAN", "program": "dft", "known_error": "On compounds other than oxides and halides in our tests, it missed measured formation enthalpies by 0.06 eV per atom and volumes by 1.6% on average. Its competing phases and elements may have used any of our builds. Put on one zero, their energies agreed within 0.13 meV per atom in nine of ten, but about one magnetic run in fifty ended in another state."}, "notes": ["A learned potential took the relaxation's first steps, and DFT finished it. No distortion of lower symmetry was looked for, except any that an order of spins or orbitals brings, so the crystal may be unstable against one.", "The hull is built from a list of measured and predicted phases of these elements, in the same method. Most of those were relaxed by a learned potential and then loosely by DFT, which in a few left the potential's cell as it was.", "In our tests the cohesive energies of 22 transition metals missed by 0.4 eV per atom on average, and a compound carries its elements' errors in proportion.", "The states at the Fermi level are averaged over about 0.1 eV.", "A label such as Ni1 counts that element's sites, in the structure's order.", "The formation energy is relative to hcp Mg, ferromagnetic fcc Ni and black P (measured enthalpies usually start from red P or else from white P, which lies higher).", "Our list of phases has no other structure of this formula, so none was compared."], "structure": {"cell": {"a": 10.959}, "sites": [["Mg", "8c", 0.25, 0.25, 0.25], ["Ni", "32f", 0.3843, 0.3843, 0.3843], ["Ni", "48h", 0, 0.1747, 0.1747], ["P", "24e", 0.2625, 0, 0]], "relaxed_in": "r²SCAN", "before_relaxation": {"source": "a calculated one from the Alexandria database", "space_group": "Fm-3m", "cell": {"a": 11.073}, "sites": [["Mg", "8c", 0.25, 0.25, 0.25], ["Ni", "32f", 0.3842, 0.3842, 0.3842], ["Ni", "48h", 0, 0.1743, 0.1743], ["P", "24e", 0.2628, 0, 0]]}}, "values": {"formation_energy_eV_per_atom": -0.415, "energy_above_hull_meV_per_atom": 39, "cohesive_energy_eV_per_atom": 4.59, "band_gap_eV": 0.0, "states_at_fermi_level_per_eV_per_atom": 0.52, "unenhanced_sommerfeld_coefficient_mJ_per_K2_per_mol_of_atoms": 1.23, "density_g_per_cm3": 7.11, "volume_Å3_per_atom": 11.75, "magnetic_order": "none", "dimensions_of_bonding": 3, "is_polar": false, "nearest_neighbours_Å": {"Ni–P": 2.14, "Mg–Ni": 2.55}, "neighbours": {"Mg": "16 Ni (4 at 2.55 and 12 at 2.98 Å)", "Ni1": "3 P at 2.24 Å, 9 Ni (3 at 2.54 and 6 at 2.70 Å) and 1 Mg at 2.55 Å", "Ni2": "2 P at 2.14 Å, 9 Ni (1 at 2.33, 4 at 2.70 and 4 at 2.71 Å) and 2 Mg at 2.98 Å", "P": "8 Ni (4 at 2.14 and 4 at 2.24 Å) [PNi₈ square antiprism]"}, "lowest_mixture_of_other_formulas": [{"formula": "Mg3Ni20P6", "space_group": "Fm-3m", "share_of_atoms": 0.691, "formation_energy_eV_per_atom": -0.476, "structure_is_from": "the Materials Project"}, {"formula": "Ni3P", "space_group": "I-4", "share_of_atoms": 0.286, "formation_energy_eV_per_atom": -0.438, "structure_is_from": "the Materials Project"}, {"formula": "Ni", "share_of_atoms": 0.024}], "energy_above_that_mixture_meV_per_atom": 39}, "notes_on_the_results": {"notes": ["Through its 3 P, Ni1 shares edges with 3 Ni, and corners with 15 Ni (Ni–P–Ni 76 to 141°). Through its 2 P, Ni2 shares corners with 14 Ni (Ni–P–Ni 76 to 141°). That count leaves out Mg.", "No lower state came from starting with parallel or opposed spins."]}, "run_times": {"relaxation_and_ground_state": ["The learned potential PET-OMat, first guess at the structure, which DFT may not use (28 atoms): 9 s on 4 vCPUs (AMD EPYC).", "r²SCAN single point, 3 runs (28 atoms): from 8 s (5×5×5 k-mesh, light settings) to 11 s (3×3×3 k-mesh, spin-polarised) on 4 vCPUs (AMD EPYC), summing to 28 s.", "r²SCAN single point, 9 runs: from 5 s to 37 s (both of those: 28 atoms, 5×5×5 k-mesh, spin-polarised, light settings) on 16 vCPUs, summing to 2.9 min.", "r²SCAN relaxation (28 atoms, 5×5×5 k-mesh, 5 steps): 6 s on 16 vCPUs (AMD EPYC).", "r²SCAN single point with band energies (28 atoms, 5×5×5 k-mesh, bands at 47 k-points): 24 s on 16 vCPUs (Intel Xeon).", "Together these used 56 vCPU-minutes."]}}